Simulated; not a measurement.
{"formula": "Ca6Ni2Ag", "space_group": "Immm", "property": "pair of antisites", "of": {"defect": "two of Ag, Ca and Ni on each other's sites", "charge": 0}, "method": {"name": "r²SCAN supercell, relaxed in a fixed cell", "program": "dft", "known_error": "It wasn't checked against measurement; in our tests larger cells changed it by up to 0.52 eV, and may change it by more where the two atoms aren't neighbours or leave their sites."}, "notes": ["An element's sites are numbered in the order in which the structure lists them."], "caution": "Some of these results are doubtful; see the notes after them.", "structure": {"cell": {"a": 9.725, "b": 9.97, "c": 10.468}, "sites": [["Ca", "8l", 0, 0.2977, 0.2224], ["Ca", "8m", 0.1933, 0, 0.1764], ["Ca", "8n", 0.2927, 0.3189, 0], ["Ni", "4g", 0, 0.1168, 0], ["Ni", "4i", 0, 0, 0.3908], ["Ag", "2b", 0, 0.5, 0.5], ["Ag", "2d", 0.5, 0, 0.5]], "relaxed_in": "r²SCAN", "starting_structure": "a calculated one from the Alexandria database"}, "values": {"energy_to_exchange_two_nearby_atoms_eV": null}, "ground_state": {"method": "r²SCAN", "program": "dft", "energy_above_hull_meV_per_atom": 54, "magnetic_order": "none"}, "notes_on_the_results": {"notes": ["Those differ slightly, which adds to the error of any difference between the runs, and can by itself fail a check.", "Its energy isn't settled. A pair that lies 0.71 eV above the cheapest fails a check. One Ag lies 7.1 Å away, about as far as the supercell reaches, yet its bond to one Ca, which is 5.4 Å from the defect, goes from 3.37 to 3.71 Å. So the distortion may be that of the defect and its copies together, and a lone one's may differ. In a supercell of 54 atoms that repeats every 10.0 Å, the calculation gave 0.33 eV for the exchange of Ag2–Ni1 (3.82 Å). A lone swap's energy in this crystal may be very different, so nothing here counts as a value. A learned potential (PET-OMat) gave DFT its first guess. Ca2–Ni1 (2.88 Å), Ag2–Ca3 (3.37 Å), Ca1–Ni2 (3.45 Å), Ca1–Ni1 (2.95 Å), Ca3–Ni2 (2.94 Å), Ca2–Ni2 (2.93 Å) and Ca2–Ni2 (4.91 Å) don't count, since on relaxing one of the two atoms goes back to its own site, or to another site of its element, or a like atom takes the site that it left."]}, "run_times": {"this_property": ["The learned potential PET-OMat, relaxations of a supercell with an antisite pair, 2 runs (54 atoms): 53 s (16 defect positions) and 72 s (10 defect positions) on 16 vCPUs (Intel Xeon).", "r²SCAN relaxation in a fixed cell, 46 runs (54 atoms, 9 k-points): from 39 s (6 steps) to 10 min (spin-polarised, 2 steps) on 16 vCPUs, summing to 2.4 h.", "r²SCAN single point, 70 runs: from 90 s (18 atoms, 360 k-points) to 18 min (54 atoms, 120 k-points, spin-polarised) on 16 vCPUs, summing to 6.0 h.", "r²SCAN single point (18 atoms, 3×3×3 k-mesh): 12 s on 4 vCPUs (AMD EPYC).", "r²SCAN single point, with its SCF unconverged (54 atoms, 9 k-points, spin-polarised): 19 min on 16 vCPUs (AMD EPYC).", "r²SCAN single point (54 atoms, 9 k-points, spin-polarised): 54 min on 32 vCPUs (Intel Xeon).", "Together these used 169 vCPU-hours.", "Its runs, timed or not, include those on the perfect crystal."]}}